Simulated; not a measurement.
{"formula": "YInV2O8", "space_group": "I-4m2", "property": "infrared spectrum", "method": {"name": "r²SCAN, from the harmonic vibrations at Γ and the Born charges", "program": "dft", "known_error": "In our tests of r²SCAN on 200 measured infrared and Raman lines of 41 crystals, half of the frequencies were within 1.6% and nine in ten within 7%, soft ones worst, but no intensity was compared with a measurement."}, "notes": ["By symmetry, the optical modes are 4A1 + 2B1, seen in Raman spectra alone; 7B2 + 9E, seen in both Raman and infrared spectra; and 2A2, seen in neither.", "Only a few kinds of bond are examined in naming a mode's motion, so it may also stretch others.", "The lines are at their harmonic, transverse frequencies. Stability away from Γ wasn't calculated. Intensities are areas, averaged over directions and for a mole of the formula as it's written. A relative one has the largest as 100, and is null where symmetry forbids the line. Brackets give the direction of the field that is absorbed. Only the main shares of the kinetic energy are given.", "The remaining notes are on the crystal's structure and ground state.", "In our tests on thirteen oxides of pentavalent V, the gap in r²SCAN was from 13% narrower than the measured one to 30% wider, and more often wider."], "caution": "Some of these results are doubtful; see the notes after them.", "structure": {"cell": {"a": 6.983, "c": 6.282}, "sites": [["Y", "2a", 0, 0, 0], ["In", "2c", 0, 0.5, 0.25], ["V", "2b", 0, 0, 0.5], ["V", "2d", 0, 0.5, 0.75], ["O", "8i", 0.1905, 0, 0.6718], ["O", "8i", 0.3134, 0, 0.0758]], "relaxed_in": "r²SCAN", "starting_structure": "a calculated one from the Alexandria database"}, "values": {"infrared_active_lines": 16, "strongest_line_cm-1": 780, "its_intensity_km_per_mol": 5976, "total_intensity_km_per_mol": 12114, "highest_polar_longitudinal_frequency_cm-1": 967, "lines": [{"frequency_cm-1": 58, "symmetry": "E (⊥ c)", "relative_intensity": 0, "raman_active": true, "kinetic_energy": "O 66%, In 15%", "motion": "turns VO₄ groups"}, {"frequency_cm-1": 88, "symmetry": "A2", "relative_intensity": null, "raman_active": false, "kinetic_energy": "O 100%", "motion": "turns VO₄ groups"}, {"frequency_cm-1": 112, "symmetry": "B2 (∥ c)", "relative_intensity": 5, "raman_active": true, "kinetic_energy": "In 69%, Y 16%"}, {"frequency_cm-1": 135, "symmetry": "E (⊥ c)", "relative_intensity": 0, "raman_active": true, "kinetic_energy": "O 50%, V 23%, In 19%"}, {"frequency_cm-1": 187, "symmetry": "E (⊥ c)", "relative_intensity": 8, "raman_active": true, "kinetic_energy": "O 43%, In 30%, V 25%"}, {"frequency_cm-1": 192, "symmetry": "A2", "relative_intensity": null, "raman_active": false, "kinetic_energy": "O 100%", "motion": "turns VO₄ groups"}, {"frequency_cm-1": 199, "symmetry": "B2 (∥ c)", "relative_intensity": 15, "raman_active": true, "kinetic_energy": "Y 45%, O 39%"}, {"frequency_cm-1": 238, "symmetry": "E (⊥ c)", "relative_intensity": 10, "raman_active": true, "kinetic_energy": "O 68%, Y 30%", "motion": "stretches Y–O"}, {"frequency_cm-1": 259, "symmetry": "B1", "relative_intensity": null, "raman_active": true, "kinetic_energy": "O 100%", "motion": "bends VO₄ groups"}, {"frequency_cm-1": 269, "symmetry": "B2 (∥ c)", "relative_intensity": 3, "raman_active": true, "kinetic_energy": "O 46%, V 39%, Y 15%", "motion": "shifts VO₄ groups"}, {"frequency_cm-1": 273, "symmetry": "E (⊥ c)", "relative_intensity": 0, "raman_active": true, "kinetic_energy": "O 48%, V 24%, Y 21%"}, {"frequency_cm-1": 314, "symmetry": "E (⊥ c)", "relative_intensity": 0, "raman_active": true, "kinetic_energy": "O 70%, V 25%"}, {"frequency_cm-1": 352, "symmetry": "B1", "relative_intensity": null, "raman_active": true, "kinetic_energy": "O 100%", "motion": "bends VO₄ groups"}, {"frequency_cm-1": 358, "symmetry": "A1", "relative_intensity": null, "raman_active": true, "kinetic_energy": "O 100%", "motion": "bends VO₄ groups"}, {"frequency_cm-1": 390, "symmetry": "E (⊥ c)", "relative_intensity": 0, "raman_active": true, "kinetic_energy": "O 85%", "motion": "bends VO₄ groups"}, {"frequency_cm-1": 425, "symmetry": "B2 (∥ c)", "relative_intensity": 0, "raman_active": true, "kinetic_energy": "O 67%, V 30%", "motion": "bends VO₄ groups"}, {"frequency_cm-1": 440, "symmetry": "A1", "relative_intensity": null, "raman_active": true, "kinetic_energy": "O 100%", "motion": "bends VO₄ groups"}, {"frequency_cm-1": 479, "symmetry": "B2 (∥ c)", "relative_intensity": 0, "raman_active": true, "kinetic_energy": "O 82%, V 18%", "motion": "bends VO₄ groups"}, {"frequency_cm-1": 768, "symmetry": "B2 (∥ c)", "relative_intensity": 26, "raman_active": true, "kinetic_energy": "O 60%, V 40%", "motion": "stretches V–O antisymmetrically"}, {"frequency_cm-1": 780, "symmetry": "E (⊥ c)", "relative_intensity": 100, "raman_active": true, "kinetic_energy": "O 68%, V 32%", "motion": "stretches V–O antisymmetrically"}, {"frequency_cm-1": 838, "symmetry": "B2 (∥ c)", "relative_intensity": 32, "raman_active": true, "kinetic_energy": "O 67%, V 32%", "motion": "stretches V–O antisymmetrically"}, {"frequency_cm-1": 851, "symmetry": "E (⊥ c)", "relative_intensity": 3, "raman_active": true, "kinetic_energy": "O 72%, V 28%", "motion": "stretches V–O antisymmetrically"}, {"frequency_cm-1": 876, "symmetry": "A1", "relative_intensity": null, "raman_active": true, "kinetic_energy": "O 100%", "motion": "stretches V–O symmetrically"}, {"frequency_cm-1": 936, "symmetry": "A1", "relative_intensity": null, "raman_active": true, "kinetic_energy": "O 100%", "motion": "stretches V–O symmetrically"}]}, "ground_state": {"method": "r²SCAN", "program": "dft", "energy_above_hull_meV_per_atom": 46, "magnetic_order": "none"}, "notes_on_the_results": {"notes": ["The Born charges, as means over directions and each element's atoms, are 4.37 for Y, 4.34 for In, 3.94 for V and −2.07 for O. A line's dipole needn't follow from the mean Born charges, since their principal values run from −4.18 to −0.83 for O.", "In this method a strain lowers the structure's energy, so it is mechanically unstable, and these values are for it undistorted."]}, "run_times": {"this_property": ["r²SCAN DFPT Γ-point phonons, permittivity and Born charges with their ground state (12 atoms, 4×4×4 k-mesh, further k-points of its own for the field's response): 32 s on 16 vCPUs (Intel Xeon)."]}}